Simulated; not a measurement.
{"formula": "SrAgMnCl6", "space_group": "P-31c", "property": "electric field gradients and quadrupole couplings", "method": {"name": "r²SCAN+U+rVV10 (U = 1.7 eV on Mn)", "program": "dft", "known_error": "In our tests on 74 crystals, none a known magnet or with a U, 83 quadrupole couplings lay typically 10% from the measured ones, but small ones can be far off, and in four salts with nearly degenerate d orbitals Fe's Mössbauer splittings were mostly 1.6 to 3 times too large."}, "notes": ["The gradients are for atoms at rest. Vzz is the tensor's principal value of largest size. A coupling is the size of eQVzz/h, for the isotope's tabulated quadrupole moment Q (Stone, IAEA, INDC(NDS)-0833, 2021).", "The gradients are those of the magnetic state, whose order, uneven filling of the orbitals or slight distortion can give a site a gradient or an asymmetry that the structure's symmetry forbids. Where it makes a site's atoms differ, the largest is given. An NQR line leaves out the hyperfine field of that order, which would split it.", "The remaining notes are on the crystal's structure and ground state.", "r²SCAN+U+rVV10 can choose the wrong magnetic order, or give one to a crystal that really has none."], "caution": "Some of these results are doubtful; see the notes after them.", "values": {"sites": {"Ag": {"Vzz_1e21_V_per_m2": -0.43, "asymmetry": 0.0}, "Sr": {"Vzz_1e21_V_per_m2": 3.36, "asymmetry": 0.0, "isotope": "87Sr", "quadrupole_coupling_size_MHz": 24.8, "highest_NQR_line_MHz": 4.13}, "Mn": {"Vzz_1e21_V_per_m2": -0.52, "asymmetry": 0.0, "isotope": "55Mn", "quadrupole_coupling_size_MHz": 4.19, "highest_NQR_line_MHz": 1.26}, "Cl": {"Vzz_1e21_V_per_m2": 13.9, "asymmetry": 0.5, "Vzz_axis": "at 19° to its shortest bond (to Mn)", "isotope": "35Cl", "quadrupole_coupling_size_MHz": 27.4, "highest_NQR_line_MHz": 14.3}}}, "structure": {"cell": {"a": 6.723, "c": 11.345}, "sites": [["Ag", "2b", 0, 0, 0], ["Sr", "2c", "1/3", "2/3", 0.25], ["Mn", "2d", "2/3", "1/3", 0.25], ["Cl", "12i", 0.0497, 0.3587, 0.6234]], "relaxed_in": "r²SCAN+U+rVV10 (U = 1.7 eV on Mn)", "starting_structure": "a calculated one from the Alexandria database"}, "ground_state": {"method": "r²SCAN+U+rVV10", "program": "dft", "energy_above_hull_meV_per_atom": 62, "magnetic_order": "ferromagnetic"}, "notes_on_the_results": {"notes": ["By Löwdin's projections, Cl's p orbital along the axis of Vzz holds 1.72 electrons, and the two across it 1.90 each on average. These counts move charge from anions to cations, so they compare only between sites with like neighbours, and to about 0.03 electron. In our tests an imbalance of under 0.2 electron followed the gradient poorly.", "At Ag, Sr and Mn, a coarser mesh of k-points may change the gradient by up to a quarter, or by 0.04 × 10²¹ V/m² where it is small.", "The remaining notes are on the crystal's structure and ground state.", "The Mn ions lie on a symmetry axis and, by a rough count from the net moment, may have their d level partly filled, and no run started from a Jahn–Teller distortion that alternates from ion to ion. So r²SCAN+U+rVV10 could have missed a gap that needs such a distortion, or an order of the orbitals or charges.", "The electrons with a U may settle in several states, and this is the lowest that a search found in this cell.", "The crystal comes out as a metal with its U, which suits insulators: a U favours moments, and an order of charges or orbitals that would open a gap can be missed."]}, "run_times": {"this_property": ["r²SCAN+U+rVV10 single point with electric field gradients, 2 runs (18 atoms, spin-polarised): 76 s (320 k-points) and 78 s (600 k-points) on 16 vCPUs (Intel Xeon).", "r²SCAN+U+rVV10 single point (18 atoms, 320 k-points, spin-polarised): 82 s on 16 vCPUs (Intel Xeon).", "Together these used 63 vCPU-minutes."]}}